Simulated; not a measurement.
{"formula": "LaCo6As4", "space_group": "P-6m2", "property": "plasma frequency and Fermi velocity", "method": {"name": "r²SCAN", "program": "The DFT code and BoltzTraP2 26.3.1", "known_error": "In our tests on 28 metals, its plasma frequencies missed the measured ones by 13% in the median and were mostly too high, most of all in the magnets Fe and FeSn, at 1.7 and 2.6 times the measured."}, "notes": ["BoltzTraP2 interpolated the bands from 315 irreducible k-points. The sums over the Fermi surface are at 300 K, without spin–orbit coupling, averaged over magnetic domains. The plasma frequency is Drude's, unscreened. All electrons are taken to have one mean free path λ, which isn't calculated. Correlations that make electrons heavier are left out.", "These are the figures of the magnetic order that is given, and can change much with that order.", "The remaining notes are on the crystal's structure and ground state.", "r²SCAN puts the magnetic metals Cr, Fe and Co too low in energy beside many of their compounds, so one that has been made can seem unstable, most of all where that element is among its competing phases.", "r²SCAN can give a metal moments that are too large, or that the real one lacks, and can choose the wrong order."], "caution": "The crystal's structure or ground state is in some doubt; see the notes after the results.", "structure": {"cell": {"a": 6.824, "c": 3.838}, "sites": [["La", "1a", 0, 0, 0], ["Co", "3j", 0.5375, 0.4625, 0], ["Co", "3k", 0.2086, 0.7914, 0.5], ["As", "1c", "1/3", "2/3", 0], ["As", "3k", 0.8097, 0.1903, 0.5]], "relaxed_in": "r²SCAN", "starting_structure": "a calculated one from the Alexandria database"}, "values": {"plasma_frequency_eV": 2.05, "rms_fermi_velocity_1e5_m_per_s": 2.04, "resistivity_times_mean_free_path_1e-16_ohm_m2": 26.6, "lowest_plasma_frequency_eV": 1.23, "highest_plasma_frequency_eV": 3.09, "resistivity_times_mean_free_path_along_best_axis_1e-16_ohm_m2": 12.8, "resistivity_times_mean_free_path_along_worst_axis_1e-16_ohm_m2": 57.1}, "ground_state": {"method": "r²SCAN", "program": "dft", "energy_above_hull_meV_per_atom": 129, "magnetic_order": "antiferromagnetic"}, "notes_on_the_results": {"notes": ["The plasma frequency is 1.23 eV in the ab plane and 3.09 along c, with a root mean square of 2.05. On their own k-mesh, these sums have 0.54 states per eV and atom at the Fermi level.", "The resistivity times λ is 57.1 × 10⁻¹⁶ Ω m² in the ab plane and 12.8 along c, with a harmonic mean of 26.6.", "The remaining notes are on the crystal's structure and ground state.", "In its magnetic order, a distortion shifts atoms by up to 0.02 Å, which is averaged out in the structure that is given."]}, "run_times": {"this_property": ["r²SCAN single point with band energies, 5 runs (22 atoms, 416 k-points, spin-polarised): from 1.7 min (bands at 54 k-points) to 4.9 min (bands at 320 k-points) on 16 vCPUs (AMD EPYC), summing to 17 min.", "BoltzTraP2, band interpolation and Boltzmann transport, 3 runs (22 atoms, 22 bands): from 4 s (54 irreducible k-points) to 5 s (315 irreducible k-points) on 4 vCPUs (Intel Xeon), summing to 13 s.", "Together these used 4.6 vCPU-hours."]}}